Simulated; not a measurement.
{"formula": "CsSnI3", "space_group": "Pnma", "property": "relaxed structure and ground state", "method": {"name": "PBE", "program": "dft", "in_general": "The crystal is relaxed with density functional theory in a plane-wave PAW code, using PBE, a GGA functional, with spin. DFT starts from a learned potential's guess (PET-MAD or PET-OMat) where that lies near the starting structure, and from the starting structure too where the guess goes far. A few collinear magnetic orders are tried wherever a moment survives, and the relaxation keeps the starting symmetry unless such an order lowers it. All this is at 0 K, for perfectly ordered crystals, without zero-point energy, spin–orbit coupling, a Hubbard U or long-range dispersion forces.", "caveats": ["Spin–orbit coupling, which is left out, may narrow this gap. In our tests on 207 iodides, pooled over methods from PBE and r²SCAN to hybrids and G₀W₀, it took 0.2 eV off the gap in the median, and up to 0.5.", "Two forms have this group. This is the black perovskite, and the yellow form is calculated apart."]}, "values": {"volume_Å3_per_atom": 48.62, "density_g_per_cm3": 4.32, "formation_energy_eV_per_atom": -0.967, "band_gap_eV": 0.84, "least_direct_gap_eV": 0.84, "magnetic_order": "none"}, "structure": {"cell": {"a": 8.949, "b": 12.516, "c": 8.682}, "sites": [["Cs", "4c", 0.059, 0.25, 0.5176], ["Sn", "4a", 0, 0, 0], ["I", "4c", -0.0051, 0.25, 0.0625], ["I", "8d", 0.2076, 0.5321, 0.2945]], "relaxed_in": "PBE", "starting_structure": "a calculated one from the Materials Project", "before_relaxation": {"space_group": "Pnma", "cell": {"a": 8.678, "b": 12.624, "c": 8.73}, "sites": [["Cs", "4c", 0.005, 0.25, 0.4906], ["Sn", "4a", 0, 0, 0], ["I", "4c", 0.0004, 0.25, 0.0198], ["I", "8d", 0.2024, 0.5083, 0.2972]]}}, "notes_on_the_results": {"notes": ["Relaxed CsSnI₃: space group Pnma, 20 atoms in the primitive cell, 48.62 Å³ per atom, 4.32 g/cm³", "Neighbours: Cs has 8 I at 3.96 to 4.24 Å [1 more I at 4.77 Å]. Sn has 6 I (2 at 3.18 and 4 at 3.19 Å) [SnI₆ octahedron]. I1 has 2 Sn at 3.18 Å (160° apart) and 2 Cs at 3.96 and 3.99 Å. I2 has 2 Sn at 3.19 Å (156° apart) and 3 Cs (1 at 3.97, 1 at 4.19 and 1 at 4.24 Å).", "DFT ends in this structure both from the starting structure and from a learned potential's guess.", "Formation energy: −0.967 eV per atom, from bcc Cs (space group Im-3m), grey Sn (space group Fd-3m) and solid I₂ (space group Cmce).", "Magnetism: no moments survive from a start with parallel spins.", "Band gap (PBE): 0.84 eV, direct, at Γ. Spin–orbit coupling, which is left out, may narrow this gap. In our tests on 207 iodides, pooled over methods from PBE and r²SCAN to hybrids and G₀W₀, it took 0.2 eV off the gap in the median, and up to 0.5."]}, "run_times": {"this_calculation": ["PBE single point, 2 runs (20 atoms, 18 k-points, spin-polarised): 2.0 min each on 4 vCPUs (Intel Xeon).", "PBE relaxation, 3 runs (20 atoms): from 11 s (36 k-points, 2 steps) to 17 s (24 k-points, 6 steps) on 16 vCPUs (AMD EPYC), summing to 43 s.", "PBE single point with band energies (20 atoms, 24 k-points, bands at 52 k-points): 22 s on 16 vCPUs (AMD EPYC).", "PBE single point with band energies (20 atoms, 24 k-points, bands at 4 k-points): 28 s on 4 vCPUs (Intel Xeon).", "Together these used 35 vCPU-minutes."]}}